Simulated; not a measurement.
{"formula": "C12H9AgN4O3", "space_group": "P-1", "property": "refractive index and optical absorption", "method": {"name": "r²SCAN+rVV10 by independent particles, moved to HSE06's gap, without excitons, local fields, phonons or spin–orbit coupling", "program": "dft", "known_error": "In our tests on three crystals of molecules or rare-gas atoms the refractive index was 6 to 9% too high, partly because their relaxed cells are denser than the measured ones."}, "notes": ["Local fields, which are strong in a molecule or a molecular ion, would lower the index most along its bonds, and can halve the birefringence, though they hardly changed a carbonate's.", "The onsets rest on HSE06's gap, which is too narrow in such crystals, and leave out excitons, which lower a real edge and so take back much of that error, or reverse it. In our two tests, that gap lay 0.3 and 0.4 eV above the measured edge of absorption.", "Coordinates of k are in the reciprocal axes of the conventional cell.", "The remaining notes are on the crystal's structure and ground state.", "r²SCAN+rVV10 puts Cu's and Ag's filled d levels too high, so such a compound's gap is typically 0.6 to 1.1 eV too narrow, and can close."], "values": {"refractive_index_at_long_wavelengths": 1.87, "electronic_permittivity": 3.48, "refractive_index_at_589_nm": 1.93, "refractive_index_at_589_nm_by_polarisation": {"at 39° from a": 1.66, "at 23° from b": 1.95, "at 48° from c": 2.17}, "birefringence_at_long_wavelengths": 0.429, "birefringence_at_589_nm": 0.511, "abbe_number": 16, "onset_of_direct_absorption_at_1_per_μm_eV": 3.53, "onset_above_band_gap_eV": 0.05, "onset_of_direct_absorption_at_10_per_μm_eV": 4.03, "direct_absorption_at_589_nm_per_μm": 0, "efficiency_of_an_ideal_solar_cell_0.5_μm_thick_by_direct_absorption_percent": 1.1}, "structure": {"cell": {"a": 8.077, "b": 9.012, "c": 9.704, "alpha": 106.96, "beta": 95.35, "gamma": 116.88}, "sites": [["Ag", "2i", 0.2, 0.4055, 0.3302], ["C", "2i", 0.1003, 0.9987, 0.8602], ["C", "2i", 0.1072, 0.0175, 0.3101], ["C", "2i", 0.1446, 0.1755, 0.882], ["C", "2i", 0.2137, 0.9665, 0.9514], ["C", "2i", 0.2496, 0.9795, 0.5262], ["C", "2i", 0.2623, 0.0826, 0.4401], ["C", "2i", 0.2971, 0.3241, 0.9963], ["C", "2i", 0.369, 0.1149, 0.0631], ["C", "2i", 0.3981, 0.0503, 0.652], ["C", "2i", 0.4095, 0.2908, 0.0862], ["C", "2i", 0.4275, 0.2504, 0.4831], ["C", "2i", 0.4464, 0.7788, 0.3103], ["O", "2i", 0.0207, 0.465, 0.7463], ["O", "2i", 0.1618, 0.6503, 0.6376], ["O", "2i", 0.2132, 0.4284, 0.6152], ["N", "2i", 0.0111, 0.1601, 0.7725], ["N", "2i", 0.0582, 0.1186, 0.2599], ["N", "2i", 0.1338, 0.5161, 0.6656], ["N", "2i", 0.4314, 0.6807, 0.3941], ["H", "2i", 0.0077, 0.2664, 0.7548], ["H", "2i", 0.1246, 0.8478, 0.4975], ["H", "2i", 0.1811, 0.8304, 0.9331], ["H", "2i", 0.3285, 0.4593, 0.013], ["H", "2i", 0.3283, 0.7177, 0.2117], ["H", "2i", 0.3909, 0.9733, 0.7206], ["H", "2i", 0.462, 0.0964, 0.1358], ["H", "2i", 0.4481, 0.3317, 0.4158], ["H", "2i", 0.4696, 0.5971, 0.8234]], "relaxed_in": "r²SCAN+rVV10", "starting_structure": "a measured one from the Crystallography Open Database"}, "ground_state": {"method": "r²SCAN+rVV10", "program": "dft", "energy_above_hull_meV_per_atom": 345, "magnetic_order": "none"}, "notes_on_the_results": {"notes": ["Every transition is moved up by 1.07 eV, which makes the least direct gap 3.52 eV, as in HSE06. The band gap in HSE06 is 3.48 eV, and without phonons nothing is absorbed between the two.", "The transition across r²SCAN+rVV10's least direct gap, at the zone-boundary point k = (0.5, 0, −0.5), is weak: its Kane energy 2|p|²/m is 0.11 eV, as a mean over polarisations. The first transition at that point whose mean Kane energy is 1 eV or more lies 0.95 eV higher.", "Some polarisation reaches 1 per μm at 3.52 eV, and at 3.80 eV all of them do, a spread of 0.29 eV. The first polarisation lies at 35° from a and the last at 44° from a, 79° apart.", "Up to 11 eV, the mean ε₂, smoothed by 0.1 eV, has peaks of 4.0 at 4.7 eV, 4.3 at 6.8 eV and 1.6 at 9.8 eV."]}, "run_times": {"this_property": ["HSE06 single point with band energies (58 atoms, 18 k-points, bands at 6 k-points): 48 s on 32 vCPUs (Intel Xeon).", "r²SCAN+rVV10 single point with independent-particle optics (58 atoms, 36 k-points, 255 bands, k·p interpolation between the k-points): 1.9 min on 16 vCPUs (Intel Xeon).", "r²SCAN+rVV10 single point with independent-particle optics (58 atoms, 36 k-points, 1 k-point for the optics, 76 empty bands): 24 s on 16 vCPUs (AMD EPYC).", "Together these used 63 vCPU-minutes."]}}